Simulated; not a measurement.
{"formula": "Rb3Pu2HfTe6", "space_group": "C2/m", "property": "magnetic ground state among collinear orders", "method": {"name": "r²SCAN+rVV10", "program": "dft", "known_error": "On compounds of Ce, Yb and the actinides in our tests, it told rightly whether a magnet has a net moment or is an antiferromagnet in 29 of 41, and gave moments to 30 of 43 that have no magnetic order."}, "notes": ["The moments are spins alone, and a site's is that within a sphere whose radius is about 0.4 of its atom's shortest bond.", "A label such as Te1 counts that element's sites, in the structure's order.", "The values with spin–orbit coupling rest on a further run, with no atom moved and the spins started along c. All the others leave it out. A small change in an actinide's spin doesn't show that the coupling matters little.", "The polarisation is averaged over about 0.1 eV.", "A partly filled 5f shell has several states in r²SCAN, and a calculation can end in one that is up to 0.1 eV per atom above the lowest, with another gap and another ranking of the magnetic orders. In our tests, r²SCAN's volumes for metals with moments on plutonium ran from 6% too small to 10% too large.", "The moments on plutonium are the spins alone, without the orbital moment, which opposes the spin and is usually as large or larger. The real moments on plutonium, and their order, may be quite different, and in many such metals they vanish. With five 5f electrons plutonium's real moment is about 1 μB at most, and with six it is zero, so a larger spin here doesn't mean a larger real moment.", "r²SCAN+rVV10 can give a metal moments that are too large, or that the real one lacks, and can choose the wrong order."], "caution": "Some of these results are doubtful; see the notes after them.", "values": {"magnetic_order": "ferromagnetic", "kind_of_order_is_decided_in_this_method": false, "net_moment_μB_per_formula_unit": 11.0, "magnetisation_T": 0.29, "site_moments_μB": {"Pu": 5.22, "Hf": 0.13, "Te1": -0.05, "Te2": -0.04}, "spin_polarisation_at_fermi_level_percent": 100, "whole_band_gap_of_the_insulating_spin_eV": 1.72, "with_spin_orbit": {"sizes_of_spin_moments_μB": {"Pu": 5.0, "Hf": 0.17}, "net_spin_moment_μB_per_formula_unit": 10.69}, "without_it_on_the_same_k_points": {"sizes_of_spin_moments_μB": {"Pu": 5.21, "Hf": 0.14}, "net_spin_moment_μB_per_formula_unit": 11.0}, "list_of_orders": [{"order": "parallel spins", "energy_meV_per_magnetic_atom": 0}, {"order": "spins opposed in none of the Pu–Pu pairs at 4.48 Å, none at 4.51 Å and half at 8.78 Å", "energy_meV_per_magnetic_atom": 0.2}, {"order": "spins opposed in none of the Pu–Pu pairs at 4.48 Å, none at 4.51 Å and all at 8.78 Å", "energy_meV_per_magnetic_atom": 0.4}, {"order": "spins opposed in all of the Pu–Pu pairs at 4.48 Å, half at 4.51 Å and half at 8.78 Å", "energy_meV_per_magnetic_atom": 15.2}]}, "structure": {"cell": {"a": 7.764, "b": 13.563, "c": 8.785, "beta": 107.39}, "sites": [["Rb", "2a", 0, 0, 0], ["Rb", "4g", 0, 0.3251, 0], ["Pu", "4h", 0, 0.1652, 0.5], ["Hf", "2d", 0, 0.5, 0.5], ["Te", "4i", 0.2581, 0, 0.7031], ["Te", "8j", 0.221, 0.3451, 0.6992]], "relaxed_in": "r²SCAN+rVV10", "starting_structure": "a calculated one from the Alexandria database"}, "ground_state": {"method": "r²SCAN+rVV10", "program": "dft", "energy_above_hull_meV_per_atom": 6}, "notes_on_the_results": {"notes": ["By their coarse meshes of k-points, the list's energies can be several meV off.", "The magnetic order is undecided, since the lowest states are too close to rank with confidence. One of them has opposed spins and no net moment, and the values are for another.", "No state is clearly lower than this one, of those found from 11 collinear starts. The list's distances and energies, per Pu, are from rougher runs with fewer k-points, on the structure relaxed from parallel spins. With the two compared states relaxed and with the full k-points, the best other state lies 1.1 meV per Pu lower. That is so slight that parallel spins are shown by convention. The list leaves out further states, from +15.3 up.", "It is a half-metal, with its gap in the minority spin. DFT can miss strong correlation in the 5f bands of plutonium, so the real states at the Fermi level may be quite different."]}}